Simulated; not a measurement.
{"formula": "Fe2Al3Si", "space_group": "Fd-3m", "property": "electric field gradients and quadrupole couplings", "method": {"name": "r²SCAN", "program": "dft", "known_error": "In our tests on 74 crystals, none a known magnet or with a U, 83 quadrupole couplings lay typically 10% from the measured ones, but small ones can be far off, and in four salts with nearly degenerate d orbitals Fe's Mössbauer splittings were mostly 1.6 to 3 times too large."}, "notes": ["The gradients are for atoms at rest. Vzz is the tensor's principal value of largest size. A coupling is the size of eQVzz/h, for the isotope's tabulated quadrupole moment Q (Stone, IAEA, INDC(NDS)-0833, 2021).", "The gradients are those of the magnetic state, whose order, uneven filling of the orbitals or slight distortion can give a site a gradient or an asymmetry that the structure's symmetry forbids. Where it makes a site's atoms differ, the largest is given. An NQR line leaves out the hyperfine field of that order, which would split it.", "The remaining notes are on the crystal's structure and ground state.", "r²SCAN puts the magnetic metals Cr, Fe and Co too low in energy beside many of their compounds, so one that has been made can seem unstable, most of all where that element is among its competing phases.", "r²SCAN can give a metal moments that are too large, or that the real one lacks, and can choose the wrong order."], "caution": "Some of these results are doubtful; see the notes after them.", "values": {"sites": {"Fe": {"Vzz_1e21_V_per_m2": 1.0, "asymmetry": 0.0}, "Al": {"Vzz_1e21_V_per_m2": -2.66, "asymmetry": 0.34, "Vzz_axis": "along ⟨110⟩ (towards a neighbouring Fe)", "isotope": "27Al", "quadrupole_coupling_size_MHz": 9.41, "highest_NQR_line_MHz": 2.76}, "Si": {"Vzz_1e21_V_per_m2": -5.72, "asymmetry": 0.0}}}, "structure": {"origin_choice": 2, "cell": {"a": 10.727}, "sites": [["Fe", "32e", 0.2148, 0.2148, 0.2148], ["Al", "48f", 0.4232, 0.125, 0.125], ["Si", "16c", 0, 0, 0]], "relaxed_in": "r²SCAN", "starting_structure": "a calculated one from the Materials Project"}, "ground_state": {"method": "r²SCAN", "program": "dft", "energy_above_hull_meV_per_atom": 8, "magnetic_order": "antiferromagnetic"}, "notes_on_the_results": {"notes": ["By Löwdin's projections, Al's p orbital along the axis of Vzz holds 0.81 electrons, and the two across it 0.70 each on average. These counts move charge from anions to cations, so they compare only between sites with like neighbours, and to about 0.03 electron. So small an imbalance says little about the gradient.", "At Fe and Si, a coarser mesh of k-points may change the gradient by up to a quarter, or by 0.04 × 10²¹ V/m² where it is small."]}, "run_times": {"this_property": ["r²SCAN single point with electric field gradients, 2 runs (24 atoms, spin-polarised): 20 s (7×7×7 k-mesh) and 46 s (9×9×9 k-mesh) on 16 vCPUs (AMD EPYC).", "r²SCAN single point (24 atoms, 7×7×7 k-mesh, spin-polarised): 49 s on 16 vCPUs (Intel Xeon).", "Together these used 31 vCPU-minutes."]}}